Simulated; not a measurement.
{"formula": "BaZr4N6", "space_group": "Cmcm", "property": "Bader charges", "method": {"name": "r²SCAN, with Bader's analysis of the density", "program": "our DFT code", "known_error": "In our tests on over 100 crystals, our DFT code's and VASP's mean charges of an element differed by 0.01 e in the median, and by about 0.3 e at most, in perchlorates, where our DFT code's match a calculation with all the electrons."}, "notes": ["Sites are numbered by element in the order of the structure's list, and are given only where an element's atoms differ by 0.05 e or more.", "A Bader charge is not an oxidation state: in a salt it's usually smaller, and in an alloy it also counts how the atoms share the space.", "Our own script averages the atoms' charges, and gives any maximum of the density on a bond between two like atoms of a non-metal or metalloid to those atoms."], "values": {"mean_charges_e": {"Ba": 1.4, "Zr": 2.31, "N": -1.77}, "charges_of_unlike_sites_e": {"N1": -1.85, "N2": -1.66, "N3": -1.85, "N4": -1.71}, "mean_basin_volumes_Å3": {"Ba": 21.0, "Zr": 11.2, "N": 14.6}}, "structure": {"cell": {"a": 3.27, "b": 10.889, "c": 17.207}, "sites": [["Ba", "4c", 0, 0.1518, 0.25], ["Zr", "8f", 0, 0.1011, 0.6363], ["Zr", "8f", 0, 0.3687, 0.5455], ["N", "4a", 0, 0, 0], ["N", "4c", 0, 0.8436, 0.25], ["N", "8f", 0, 0.2634, 0.0788], ["N", "8f", 0, 0.4761, 0.6439]], "relaxed_in": "r²SCAN", "starting_structure": "a calculated one from the Alexandria database"}, "ground_state": {"method": "r²SCAN", "program": "our DFT code", "energy_above_hull_meV_per_atom": 13, "magnetic_order": "none"}, "notes_on_the_results": {"notes": ["The remaining notes are on the crystal's structure and ground state.", "At its size, the gap in r²SCAN is typically 20 to 40% too narrow, by our tests, and can be under half the real one."]}, "run_times": {"this_property": ["Our DFT code, r²SCAN single point with Bader charges (22 atoms, 160 k-points): 17 s on 16 vCPUs (AMD EPYC)."]}}